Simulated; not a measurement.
{"formula": "Dy2Cr2C3", "space_group": "C2/m", "property": "electron–phonon coupling and superconductivity", "method": {"name": "An attempt at harmonic phonons and their coupling to the electrons by linear response in r²SCAN, without spin–orbit coupling, and then at the isotropic Eliashberg equations, with an assumed μ* of 0.13, the conventional value (arXiv:cond-mat/9604124), which we take at the phonons' root mean square energy", "program": "our DFT code", "known_error": "In our tests on 39 superconductors it gave 0.3 to 5.5 times the measured transition temperature, and typically 1.3 times, on 20 its λ was typically 1.5 times the value inferred from experiment, and a few metals that hardly superconduct, or don't, got transitions of up to 12 K, but no crystal in those tests has 4f moments."}, "notes": ["The 4f moments of Dy, which would break the pairs and could remove any transition, are left out.", "In our test, V and two compounds of Ni got three to five times their measured transitions, and other crystals that are rich in V, Cr or Ni may too.", "The remaining notes are on the crystal's structure and ground state.", "Dy is calculated as trivalent, with its 4f electrons held in the core, so their moment and levels are left out. Its PAW file is pslibrary's, regenerated with an added f projector that was set by agreement with VASP.", "r²SCAN can give a metal moments that are too large, or that the real one lacks, and can choose the wrong order."], "caution": "Some of these results are doubtful; see the notes after them.", "structure": {"cell": {"a": 10.382, "b": 3.387, "c": 5.54, "beta": 105.72}, "sites": [["Dy", "4i", 0.3944, 0, 0.6828], ["Cr", "4i", 0.1563, 0, 0.8901], ["C", "2a", 0, 0, 0], ["C", "4i", 0.2869, 0, 0.2287]], "relaxed_in": "r²SCAN", "starting_structure": "a calculated one from the Materials Project"}, "values": {"electron_phonon_coupling_lambda": null, "superconducting_temperature_without_4f_moments_K": null}, "ground_state": {"method": "r²SCAN", "program": "our DFT code", "energy_above_hull_meV_per_atom": 0, "magnetic_order_without_4f_moments": "antiferromagnetic"}, "notes_on_the_results": {"notes": ["No value is given. The ground state has moments, which a run in PBEsol didn't keep, and this calculation is of the crystal without them.", "The run's numbers follow all the same. They may be far off.", "Our DFT code relaxed the crystal again in r²SCAN, where its volume is 0.8% smaller. Linear response gave its harmonic phonons and their coupling to the electrons, on a mesh that stands for a supercell 12 Å wide. The electrons' smearing of 0.4 eV, with which the phonons were calculated, can hide a weak charge-density wave. For the sums over the Fermi surface, the phonons and their coupling were interpolated onto a much denser mesh.", "Coupling: λ = 0.58, with 0.58 states per eV per atom at r²SCAN's Fermi level. The phonons that couple have a logarithmic mean of 27.1 meV and a root mean square of 42.2 meV, so λ⟨ω²⟩ = 1034 meV². That product goes inversely as the mass of the atoms that move, so it weighs light atoms most, and compares the strength of scattering only between crystals of like masses. The highest phonon is 94.7 meV.", "Phonons under 25.3 meV give half of λ. By wavevector, the 43% of the zone that couples most strongly gives half. The three lowest of the 21 branches give 26%. By the atoms that move, Dy gives 0.20, Cr gives 0.18 and C gives 0.20.", "Transition: the isotropic Eliashberg equations give 3.6 K with an assumed repulsion of μ* = 0.13 at the phonons' root mean square energy, 5.6 K with 0.10 and 2.2 K with 0.16. McMillan's formula gives 4.5 K, and Allen and Dynes's 4.6 K.", "The anisotropic equations, which let the gap vary over the Fermi surface as it can in a clean crystal, and follow the density of states away from the Fermi level, give 4.9 K. At a quarter of that temperature, the middle 90% of the states at the Fermi level have gaps of 0.40 to 1.04 meV, a spread of 97% of their mean.", "The coupling makes the electrons 1 + λ = 1.58 times as heavy, and with that their heat capacity over the temperature is γ = 15.21 mJ/(mol K²) per formula unit. The bands alone give a plasma energy of E = 2.7 eV and a Fermi speed of v = 0.25 × 10⁶ m/s, in the mean over directions. Without defects, the London penetration depth is then ħc√(1 + λ)/E = 93 nm. Mitrović's fit gives a superconducting gap of Δ = 0.554 meV for the isotropic transition, and so a coherence length of ħv/(πΔ(1 + λ)) = 59.3 nm.", "With an eighth of the points on the mesh for the Fermi surface, λ comes out within 1%, and the transition within 0.1 K. The full mesh's density of states is within 3% of the converged one. The phonons' own mesh wasn't refined. At q = (0, 0, 0.5), q = (0.5, 0.5, 0) and q = (1, 0, −0.5) in the reciprocal axes of the cell that is given, where a distortion would double the primitive cell, the phonons are merely interpolated, so an instability there could be missed."]}, "run_times": {"this_property": ["Our DFT code, r²SCAN single point (7 atoms, 108 k-points): 10 s on 4 vCPUs (Intel Xeon).", "Our DFT code, r²SCAN single point (7 atoms, 972 k-points): 23 s on 16 vCPUs (Intel Xeon).", "Our DFT code, r²SCAN relaxation (7 atoms, 432 k-points, 6 steps): 12 s on 16 vCPUs (Intel Xeon).", "Our DFT code, r²SCAN DFPT electron–phonon coupling with its ground state, Boltzmann resistivity and Eliashberg equations (7 atoms, 432 k-points, 16-point q-mesh, 8,192-point fine k- and q-mesh): 66 min on 60 vCPUs (Intel Xeon).", "Together these used 67 vCPU-hours."]}}